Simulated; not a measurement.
{"film": "CoSi2", "face": "CoSi₂(110)", "precursor": "Co2(CO)8", "co_reactants": ["SiH2I2"], "about": "A calculated cycle of thermal atomic layer deposition (ALD), in growth on one face of the film itself, so it says nothing of nucleation on another material. Its values are calculated, and use a measurement only where they say so. The precursor and the process may never have been tried, and volatility wasn't calculated. * marks an adsorbed species, (g) a gas and (s) a solid. Formulas show which atoms are joined, and no multiple bonds.", "caveat": "In rev-vdW-DF2's tests of this slab with Cl, CO and an adatom, a finer k-mesh than the energies' moved an energy of adsorption by up to 0.03 eV (1.8%), a wider cell (where the site was the same) by 0.02 eV (1.3%), and more held layers by 0.03 eV (1.8%), where the percentages are of those energies' mean size.", "series": ["Thermal ALD on CoSi₂(110) with SiH2I2, in which the metal's precursor changes", "Thermal ALD on CoSi₂(110) from Co2(CO)8, in which the co-reactant changes", "Thermal ALD from Co2(CO)8 and SiH2I2, in which the film or its face changes"], "conditions": "Co2(CO)8 at 10 Pa for 2 s, then SiH2I2 at 100 Pa for 10 s, each followed by 5 s in vacuum. Single Co(CO)4 units are in equilibrium with larger molecules, which are taken to land as such units with no barrier.", "method": {"slab": "The slab was cut from the crystal at rev-vdW-DF2's lattice (a = 5.349 Å), and is 7.6 Å thick, with its lowest 60% of atoms held and Co and Si outermost. In rev-vdW-DF2 its surface energy is 16% above that of the lowest face that was tried, (111), at chemical potentials midway between those of the film's equilibria with its two neighbouring solids.", "dft": "Plane-wave PAW DFT in our DFT code. Each adsorbed fragment and each step was calculated alone on a slab about 11 to 14 Å wide. Learned potentials proposed poses and paths, and rev-vdW-DF2 gave the structures and the adsorbates' harmonic vibrations. r²SCAN+rVV10, optB88-vdW and RPBE are single points on those. optB88-vdW is close kin to rev-vdW-DF2, so their agreement shows little. RPBE has no dispersion, and can leave a molecule unbound on those structures, which acts as a false barrier to its landing, so its kinetics means little for bulky precursors.", "network": "The steps were listed by rule: the loss of each ligand, the scissions of small fragments, chosen transfers of H and of ligands, and the ways to volatile products. A step outside that list may be faster. A metal complex or silane that any of our cycles doses is taken only in the pose in which it lands, even where a step makes it on the face. Some have a form that is lower by 0.2 to about 2 eV, so such a step can be far too slow. No step here joins C* to C2*, which can matter. ", "rates": "Harmonic transition-state theory, on the adsorbates' own modes less a saddle's lowest, with those under 50 cm⁻¹ raised to that, and ideal gases with their full entropy. There's no tunnelling, and equivalent paths count once. Diffusion and a molecule's landing in its adsorbed state are assumed to have no barrier. An atom joins or leaves a solid, with no barrier, as a bare adatom. On a flat face a lone one usually lies well above the solid, so the last ligand may leave more easily at a real step or island. A metal atom can also do so with one of the face's O, as at a kink, and in a further run with one halogen. Either can give etching, which may or may not be real. Where DFT's layers of a compound film's own elements, or of Al or Zn, gather into islands, atoms also pass straight between those and the solids, which can speed etching as well as growth, though a step's values are a lone adatom's. Other atoms first have to leave theirs.", "simulation": "Our own mean-field rate equations, with 15 sites a nm² and nothing fitted to measurements, ran from the clean face for up to 100 cycles. Residues can go on building up for thousands, so even a growth that isn't marked as still changing may later fall, or stop. By-products never return, one with a metal, Si or B but no C or H leaves no faster than its vapour pressure in that functional allows (where it isn't also a reactant, and the calculated solids and 100 Pa of O2 can make it up; RPBE's is often many powers of ten above the others', and can give false etching), and the face keeps its structure. In a cycle, residues stay on top and block the face, and a solid that their chemical potentials favour is only noted. The precursor was also run by itself, on the steps that all its cycles on this face share, and once more with its metal's carbides, nitrides, oxides and phosphides free to grow and one atomic layer of the film within reach. Any carbon of its own can also become graphite, with no barrier, in a third such run, and in no other. In those three its own O, and its N except on a nitride, are crowded as its other fragments are. No other solid has a surface of its own, so the model can miss the growth of an oxide that ends a real window. The cycles ended sooner only where they repeated exactly, or were very slow to integrate. Any others are marked as still changing if their deposit varied by over 5% plus 0.005 atoms a nm² in the last 30, unless they swing. A swing's mean can depend on the time steps. The metal and each calculated compound of the film's two elements can grow, with no barrier to nucleation or to mixing, though a bare metal atom reaches a compound only through its pure solid, and one atomic layer of the earlier film can react in each cycle, or in the whole of a reactant's run by itself. Many windows rest on that depth. Si or B that nothing takes up stays adsorbed, so its dose limits itself by assumption. Bare foreign adatoms that are under 1e-20 a site name no solid, unless the face also holds islands of them, or bare carbon chains.", "crowding": "A fragment's binding weakens as in DFT's layers of it, or of one with the same two or more atoms other than H, and steeply beyond the densest, which a small cell can make too sharp for a large ligand. Any other, and NH3, is raised by the layer's spreading pressure times its van der Waals footprint, and if it's volatile by at most its binding. Any attraction in DFT's layers is left out, unless single atoms gather into islands. A gas with a calculated vapour pressure counts as volatile above 1e-4 Pa, a sharp switch that can itself start or stop the growth. Only this cycle's own layers lend their curves, so another cycle on this face may crowd the same fragment differently. A molecule that may lie on top of the layer takes almost no room, so one that evaporates slowly can pile up past a layer. A metal complex's saddle is raised as its reactants are, and any other by the mean of its two sides. There are no hydrogen bonds between unlike species, so NH3 and H2O are hindered too much. In 5678 of our rev-vdW-DF2 calculations of a fragment or a saddle in a layer of another, made after this rule was chosen, the mean rise was 0.52 eV, and 0.80 eV by this rule, whose mean error was 0.50 eV (77% of the rises' mean size). 40% of those layers were of O, CO, Cl or F, and 75% on pure metals. A full layer can jam, since a step's products need their whole size in it, which can give a false lack of growth. Growth can be very sensitive to those sizes: making one residue 7% smaller cut one cycle's a hundredfold, and giving fragments that differ only in H their own sizes, in place of one, moved some onsets by over 200 K, in several functionals alike. The model also assumes that H crowds only H, that bare metal atoms crowd only each other, that a co-reactant's own O, N, halogen, Si, B, Al or Zn species crowd only each other (but for O beside a halide or oxide precursor), and that all the rest crowd each other. In DFT's layers those groups do crowd each other. The assumption stands in for a real layer's defects and for reactions on top of it, so the groups' amounts can add up to more than a real face holds. One further run has a single group."}, "checks_against_measurements": ["This model missed our pass mark against published processes (70% of each outcome right, and temperatures within 50 K, better than guessing their median and 75% in order). So did an earlier version, whose cases guided its changes. It ran at its own doses, on flat faces, and is fitted to no case, but wasn't built blind to any. Growth counted, self-limited or not, at any temperature that the paper tried, unless one foreign solid stayed favoured. The figures are rev-vdW-DF2's. Its new cases are too few for a pass. Of 6 processes that grew the metal, it grew it in 3, but all of those are just old cases with one more dose. In 6 that grew an oxide or a nitride, it grew no metal, but nothing else either. For 7 precursors, its temperatures of decomposition were a mean 219 K from the published ones (42% of the absolute temperature; +162 K with its sign), or 120 K (23%; +40 K) if their carbon can become graphite, against 85 K for guessing their median. Many of the published ones are only upper bounds, and one is disputed. On the old cases, which are no test of the changes, it grew the metal in 19 of the 24 that did (RPBE in 4, and rev-vdW-DF2 in 2 if every adsorbate crowds every other), and wrongly in 3 of the 11 that didn't. It was off by 78 K (16%; +58 K) in 18 lowest reported temperatures of growth, against 47 K for guessing, and by 267 K (50%; +255 K) in 8 of decomposition, or 126 K (24%; +37 K) with graphite, against 86 K. Temperatures outside 50 to 650 °C count as those ends, and without graphite 9 of the 15 precursors didn't decompose below 650 °C. Most of the processes that grew the metal burn the ligands of Ru, Rh or Ir, and none confirms the model's growth from a chloride, or of a silicide or an aluminide.", "The model also missed our pass mark on published processes for Co, Cu, Ni, Pt, W and four nitrides, with no silicide or aluminide among them. They were listed beforehand, but the model was then changed after runs on closely related cycles, and a few weren't calculated. In rev-vdW-DF2 it grew the metal in 13 of 15 that did (7 if every adsorbate crowds every other, and 4 in RPBE), though two of those were only a Cu precursor's own decomposition. The count stayed at 13 until more of nitrogen's steps were added, which made it 14, but that came after these results had been seen, so the gain is no test. It grew the metal in just 2 of 12 more that had been set aside as poorer tests. It grew a conducting nitride in 2 of 10 that did, and only from 450 °C. Of 28 that gave an oxide, another nitride or nothing, it wrongly grew the conductor in 11 (4 with that crowding), and nothing in 14. With O₂ or O₃ as the only co-reactant, all 12 processes of Co, Cu, Ni and W really gave oxides, but it gave the metal in 7. It was off by a mean 122 K (23% of the absolute temperature; +89 K with its sign) in 11 lowest reported temperatures of growth, most of all on the nitrides, against 79 K for guessing their median. In 11 temperatures of decomposition, many only bounds and none on Cu or Ni, it was off by 264 K (51%; +264 K), or 135 K (26%; +84 K) with graphite, against 66 K. Those figures count as 650 °C the 2 that didn't grow below that, and the 7 that didn't decompose (1 with graphite).", "Against the tabulated enthalpies of 26 whole reactions of 12 precursors (halides, carbonyls and RuO₄), for each molecule of precursor, the mean absolute error was 1.57 eV (47% of the mean size) in rev-vdW-DF2, 1.59 (47%) in r²SCAN+rVV10, 1.94 (57%) in optB88-vdW and 1.76 (52%) in RPBE. Every one was too far uphill in every method, so the methods' spread doesn't show this error. VASP repeated three of them in all but RPBE, and was a further 0.05 to 0.36 eV uphill (2% to 13% of the error). In rev-vdW-DF2, 93 differences between them of over 0.3 eV (5.1 on average) were 15% off, and 95% had the right sign. So rev-vdW-DF2 missed our pass mark (0.5 eV and 15%). For 3 that burn two precursors' ligands, the mean absolute error was 5.53 eV (8.9% of the mean size) in rev-vdW-DF2, 4.46 (7.1%) in r²SCAN+rVV10, 5.67 (9.1%) in optB88-vdW and 4.88 (7.8%) in RPBE. So rev-vdW-DF2 missed our pass mark (the same).", "Against 15 barriers of small molecules on Ru, Rh, Ir and NiAl, derived from measurements (three are those of functionals that match molecular beams, one of them RPBE), the mean absolute error was 0.41 eV (46% of the mean size) in rev-vdW-DF2, 0.50 (55%) in r²SCAN+rVV10, 0.35 (39%) in optB88-vdW and 0.16 (18%) in RPBE. On average rev-vdW-DF2 put the 7 from the gas 0.56 eV (77%) too low, the 5 splittings on the surface 0.29 eV (31%) too low and the 3 recombinations 0.28 eV (22%) too high. In rev-vdW-DF2, 29 differences between them of over 0.2 eV (0.87 on average) were 58% off, and 86% had the right sign. So rev-vdW-DF2 missed our pass mark (0.2 eV and 25%, with differences under 50% off and 85% right in sign). RPBE met it. Trends between faces are barely tested. No measured case had a halogen, a precursor or a large ligand, or was on Mo or a silicide.", "Against 9 binding energies of H, O and small molecules on Ru, Rh and Ir, derived from measurements, the mean absolute error was 0.33 eV (29% of the mean size) in rev-vdW-DF2, 0.49 (43%) in r²SCAN+rVV10, 0.33 (29%) in optB88-vdW and 0.29 (25%) in RPBE. In rev-vdW-DF2, all of them were too strong. RPBE's error is mostly that of NH₃ and two alkanes, which it binds too weakly or not at all. In rev-vdW-DF2, 7 differences between them of over 0.2 eV (0.61 on average) were 25% off, and 100% had the right sign. So rev-vdW-DF2 missed our pass mark (0.2 eV and 25%, with differences under 50% off and 85% right in sign). Trends between faces are barely tested. No measured case had a halogen, a precursor or a large ligand, or was on Mo or a compound."], "this_network": {"fragments": 57, "steps": {"with a saddle": 77, "with no saddle on their lowest proposed path": 4, "with an estimated top": 1, "dropped, since a fragment of theirs falls apart by itself": 2}, "layers": 15}, "how_steps_are_given": "Each functional's list is the reaction energy and the barrier (electronic, in eV), and log10 of the rate constant per second at 200, 300 and 400 °C. All are for the bare face, and count from reactants that lie apart, so crowding changes them. A rate is the constant times each reactant's coverage, and a landing's is for one site at its dose's pressure. The bonds and the prefactor are rev-vdW-DF2's, and the prefactor goes with the electronic barrier at 300 °C. The lists of fastest steps rank only scissions, chosen transfers and desorption, and not additions or most other reverse steps, which may be faster.", "cycle": {"simulation": "rev-vdW-DF2's at 75 °C", "outcome": "self-limited growth, with solid C favoured; a dose converts or removes nearly all of the main solid within reach, so the amounts may depend on that assumed depth", "its last cycle's balance for each Co atom, to two figures, without traces but with side reactions, which an endless supply of gas can make huge": "Co(CO)4(g) + 5.9 SiH2I2(g) → 0.99 CoSi2(s) + 3.9 SiHI3(g) + 4 CO(g) + 4 H2(g)", "route": "One closed route along that cycle's net flows, for one unit of CoSi2. Others run beside it, so its net reaction needn't be the balance.", "net": {"reaction": "Co(CO)4(g) + 6 SiH2I2(g) → CoSi2(s) + 4 SiHI3(g) + 4 CO(g) + 4 H2(g)", "electronic energy, and free energy at 200, 300 and 400 °C with each gas at 1 bar, in eV": {"rev-vdW-DF2": [0.52, -2.34, -2.87, -3.41], "r²SCAN+rVV10": [0.85, -2.01, -2.54, -3.08], "optB88-vdW": [0.77, -2.09, -2.62, -3.15], "RPBE": [1.07, -1.78, -2.31, -2.85]}, "agreement": "The functionals agree on the sign at 300 °C, where they differ by up to 0.56 eV, or 22% of its mean size.", "by_other_methods": {"about": "Enthalpy at 298 K, partly from measurement. The gases and the solid's free atoms are in each method, in Gaussians, with rev-vdW-DF2's vibrations. The atoms condense by their elements' measured enthalpies of sublimation (CRC Handbook, 2000), and a compound forms from its elements in rev-vdW-DF2. It has no spin–orbit coupling, whose lowering of a heavy atom would put deposition further downhill. No rate or simulation uses it. Against the tabulated enthalpies of 12 reductions of gaseous halides and oxides by H₂, the mean absolute error was 0.46 eV (20% of the mean size) in ωB97M-V, 0.55 (23%) in ωB97M(2) and 0.35 (15%) in CCSD(T). So ωB97M-V missed our pass mark (0.5 eV and 15%). On the 26 reactions by which the slabs' methods were checked, the mean absolute error was 0.72 eV (21% of the mean size) in ωB97M-V, 0.85 (25%) in ωB97M(2) and 0.32 (9.4%) in CCSD(T). On the 3 that burn ligands, the mean absolute error was 1.68 eV (2.7% of the mean size) in ωB97M-V, 1.68 (2.7%) in ωB97M(2) and 0.32 (2.1%) in CCSD(T) (on the 1 that gave a value). No scored case had Rh or Ir. The double hybrid ωB97M(2) can break down on Ni and Co complexes: it gives 4.0 eV for Ni(CO)4 → Ni + 4 CO, over twice CCSD(T)'s 1.9. No scored case had Co.", "enthalpy_at_25_°C_eV": {"ωB97M-V": -1.63, "ωB97M(2)": 1.17}}}, "doses": [{"dose": "Co2(CO)8", "sum": "Co(CO)4(g) → Co* + 4 CO(g)", "steps": [{"step": "Co(CO)4(g) → Co(CO)4*", "rev-vdW-DF2": [-1.82, 0.0, 2.8, 3.7, 3.7], "r²SCAN+rVV10": [-2.02, 0.0, 3.7, 3.7, 3.7], "optB88-vdW": [-1.77, 0.0, 3.1, 3.7, 3.7], "RPBE": [-0.4, 0.0, 1.3, 0.7, 0.4]}, {"step": "Co(CO)4* → Co(CO)3* + CO*", "rev-vdW-DF2": [-2.02, 0.0, 13.0, 13.1, 13.1], "r²SCAN+rVV10": [-2.07, 0.0, 13.0, 13.1, 13.1], "optB88-vdW": [-2.01, 0.0, 13.0, 13.1, 13.1], "RPBE": [-2.28, 0.0, 13.0, 13.1, 13.1], "bonds_at_the_saddle": "Co–C 3.75 Å", "log10_prefactor": 13.1}, {"step": "Co(CO)3* → Co(CO)2* + CO*", "rev-vdW-DF2": [-0.3, 0.31, 9.8, 10.4, 10.8], "r²SCAN+rVV10": [-0.3, 0.44, 8.4, 9.2, 9.7], "optB88-vdW": [-0.36, 0.28, 10.1, 10.6, 10.9], "RPBE": [-0.39, 0.3, 9.9, 10.4, 10.8], "bonds_at_the_saddle": "Co–C 2.16 Å", "log10_prefactor": 13.1}, {"step": "Co(CO)2* → Co(CO)* + CO*", "note": "Its lowest proposed path had no saddle. Any further barrier is the height of a pose on that path over the lowest one.", "rev-vdW-DF2": [-1.37, 0.12, 12.2, 12.5, 12.7], "r²SCAN+rVV10": [-1.51, 0.19, 11.4, 11.8, 12.1], "optB88-vdW": [-1.23, 0.22, 11.1, 11.6, 11.9], "RPBE": [-1.32, 0.22, 11.1, 11.6, 12.0], "log10_prefactor": 13.5}, {"step": "Co(CO)* → Co* + CO*", "rev-vdW-DF2": [-0.18, 0.56, 6.8, 7.8, 8.5], "r²SCAN+rVV10": [-0.1, 0.66, 5.8, 7.0, 7.8], "optB88-vdW": [-0.23, 0.59, 6.5, 7.6, 8.3], "RPBE": [-0.23, 0.62, 6.2, 7.3, 8.1], "bonds_at_the_saddle": "Co–C 2.11 Å", "log10_prefactor": 12.7}, {"step": "CO* → CO(g)", "times": "4", "rev-vdW-DF2": [1.72, 1.72, -1.8, 1.2, 3.3], "r²SCAN+rVV10": [1.85, 1.85, -3.2, 0.1, 2.4], "optB88-vdW": [1.71, 1.71, -1.7, 1.3, 3.4], "RPBE": [1.39, 1.39, 1.7, 4.1, 5.8], "log10_prefactor": 16.3}]}, {"dose": "SiH2I2", "sum": "Co* + 6 SiH2I2(g) → CoSi2(s) + 4 SiHI3(g) + 4 H2(g)", "steps": [{"step": "SiH2I2(g) → SiH2I2*", "times": "6", "rev-vdW-DF2": [-0.98, 0.0, 4.7, 4.6, 4.6], "r²SCAN+rVV10": [-1.06, 0.0, 4.7, 4.6, 4.6], "optB88-vdW": [-1.03, 0.0, 4.7, 4.6, 4.6], "RPBE": [0.03, 0.03, -0.3, 0.0, 0.3]}, {"step": "SiH2I2* → SiHI2* + H*, with no saddle by assumption", "times": "6", "note": "Many starts of SiH2I2* fell apart as they relaxed on the learned potential PET-MAD, so the simulation lets it split and rejoin with no saddle, beside any path that has one. DFT didn't test that.", "reaction_energy_eV": {"rev-vdW-DF2": -0.91, "r²SCAN+rVV10": -1.12, "optB88-vdW": -0.78, "RPBE": -0.73}}, {"step": "SiHI2* → SiI2* + H*", "times": "6", "rev-vdW-DF2": [-0.06, 0.25, 10.9, 11.3, 11.6], "r²SCAN+rVV10": [-0.04, 0.28, 10.6, 11.1, 11.4], "optB88-vdW": [0.01, 0.27, 10.7, 11.1, 11.4], "RPBE": [-0.06, 0.07, 12.7, 12.8, 12.9], "bonds_at_the_saddle": "Si–H 2.14 Å", "log10_prefactor": 13.5}, {"step": "SiI2* → SiI* + I*", "times": "2", "rev-vdW-DF2": [-0.55, 0.27, 9.5, 10.0, 10.3], "r²SCAN+rVV10": [-0.93, 0.16, 10.7, 11.0, 11.2], "optB88-vdW": [-0.44, 0.24, 9.8, 10.3, 10.6], "RPBE": [-0.71, 0.2, 10.2, 10.6, 10.9], "bonds_at_the_saddle": "I–Si 3.32 Å", "log10_prefactor": 12.4}, {"step": "SiI* → Si* + I*", "times": "2", "rev-vdW-DF2": [0.08, 0.39, 8.5, 9.3, 9.8], "r²SCAN+rVV10": [0.06, 0.54, 7.0, 8.0, 8.7], "optB88-vdW": [0.0, 0.35, 9.0, 9.7, 10.1], "RPBE": [0.31, 0.72, 5.1, 6.4, 7.3], "bonds_at_the_saddle": "Si–I 3.06 Å", "log10_prefactor": 12.7}, {"step": "SiI2* + I* → SiI3*", "times": "4", "note": "Its lowest proposed path had no saddle. Any further barrier is the height of a pose on that path over the lowest one.", "rev-vdW-DF2": [0.35, 0.42, 7.6, 8.3, 8.9], "r²SCAN+rVV10": [0.4, 0.4, 8.1, 8.8, 9.2], "optB88-vdW": [0.27, 0.41, 7.7, 8.5, 9.0], "RPBE": [0.22, 0.4, 7.8, 8.5, 9.0], "log10_prefactor": 12.0}, {"step": "SiI3* + H* → SiHI3*, with no saddle by assumption", "times": "4", "note": "Many starts of SiHI3* fell apart as they relaxed on the learned potential PET-MAD, so the simulation lets it split and rejoin with no saddle, beside any path that has one. DFT didn't test that.", "reaction_energy_eV": {"rev-vdW-DF2": 1.06, "r²SCAN+rVV10": 1.21, "optB88-vdW": 0.95, "RPBE": 1.02}}, {"step": "SiHI3* → SiHI3(g)", "times": "4", "rev-vdW-DF2": [1.1, 1.1, 6.4, 8.3, 9.5], "r²SCAN+rVV10": [1.22, 1.22, 5.2, 7.2, 8.7], "optB88-vdW": [1.15, 1.15, 5.9, 7.8, 9.2], "RPBE": [-0.19, 0.0, 13.0, 13.1, 13.1], "log10_prefactor": 17.9}, {"step": "2 H* → H2*", "times": "4", "rev-vdW-DF2": [0.13, 0.34, 10.7, 11.4, 11.8], "r²SCAN+rVV10": [0.29, 0.49, 9.2, 10.1, 10.7], "optB88-vdW": [0.09, 0.34, 10.7, 11.4, 11.8], "RPBE": [0.07, 0.31, 11.1, 11.7, 12.1], "bonds_at_the_saddle": "H–H 1.38 Å", "log10_prefactor": 14.4}, {"step": "H2* → H2(g)", "times": "4", "rev-vdW-DF2": [0.39, 0.39, 11.3, 11.8, 12.2], "r²SCAN+rVV10": [0.52, 0.52, 9.9, 10.7, 11.2], "optB88-vdW": [0.36, 0.36, 11.6, 12.1, 12.4], "RPBE": [0.22, 0.22, 13.0, 13.1, 13.1], "log10_prefactor": 15.3}, {"step": "Co* → Co(s)", "reaction_energy_eV": {"rev-vdW-DF2": 1.18, "r²SCAN+rVV10": 1.08, "optB88-vdW": 1.07, "RPBE": 1.26}}, {"step": "1/2 Co(s) + Si* → 1/2 CoSi2(s)", "times": "2", "reaction_energy_eV": {"rev-vdW-DF2": -0.68, "r²SCAN+rVV10": -0.55, "optB88-vdW": -0.61, "RPBE": -0.56}}]}]}, "competing_reactions": {"fastest_steps_of_each_reactant_and_ligand": {"Co(CO)4*": [{"step": "Co(CO)4* → Co(CO)3* + CO*", "values": "as above"}, {"step": "Co(CO)4* → Co(CO)4(g)", "rev-vdW-DF2": [1.82, 1.82, 0.3, 3.6, 5.8], "r²SCAN+rVV10": [2.02, 2.02, -1.8, 1.8, 4.3], "optB88-vdW": [1.77, 1.77, 0.9, 4.0, 6.2], "RPBE": [0.4, 0.4, 13.0, 13.1, 13.1], "log10_prefactor": 19.6}], "SiH2I2*": [{"step": "SiH2I2* → SiHI2* + H*, with no saddle by assumption", "values": "as above"}, {"step": "SiH2I2* → SiHI2* + H*", "note": "Its lowest proposed path had no saddle. Any further barrier is the height of a pose on that path over the lowest one.", "rev-vdW-DF2": [-0.91, 0.21, 10.8, 11.3, 11.7], "r²SCAN+rVV10": [-1.12, 0.26, 10.3, 10.9, 11.3], "optB88-vdW": [-0.78, 0.17, 11.3, 11.7, 12.0], "RPBE": [-0.73, 0.06, 12.4, 12.6, 12.8], "log10_prefactor": 13.2}, {"step": "SiH2I2* → SiH2I* + I*", "rev-vdW-DF2": [-1.14, 0.26, 10.0, 10.5, 10.8], "r²SCAN+rVV10": [-1.37, 0.33, 9.3, 9.9, 10.3], "optB88-vdW": [-1.03, 0.29, 9.6, 10.2, 10.5], "RPBE": [-0.98, 0.34, 9.1, 9.7, 10.2], "bonds_at_the_saddle": "Si–I 2.64 Å", "log10_prefactor": 12.8}, {"step": "SiH2I2* → SiH2I2(g)", "rev-vdW-DF2": [0.98, 0.98, 7.3, 8.9, 10.0], "r²SCAN+rVV10": [1.06, 1.06, 6.4, 8.2, 9.4], "optB88-vdW": [1.03, 1.03, 6.7, 8.4, 9.6], "RPBE": [-0.03, 0.0, 13.0, 13.1, 13.1], "log10_prefactor": 17.5}], "CO*": [{"step": "CO* → CO(g)", "values": "as above"}, {"step": "CO* → C* + O*", "rev-vdW-DF2": [-0.12, 2.06, -9.5, -5.8, -3.2], "r²SCAN+rVV10": [-0.36, 2.14, -10.3, -6.5, -3.8], "optB88-vdW": [-0.15, 2.07, -9.5, -5.8, -3.2], "RPBE": [0.16, 2.39, -13.0, -8.6, -5.6], "bonds_at_the_saddle": "C–O 1.78 Å", "log10_prefactor": 12.4}]}, "the_precursor_alone": {"about": "One dose and purge of the precursor on the clean face at 400 °C, in rev-vdW-DF2's simulation.", "gases_given_off_less_taken_up_per_nm2": {"CO(g)": 320, "Co(CO)4(g)": -82}, "left_on_each_nm2": {"Co(CO)*": 5.5, "Co*": 5.0}, "one_of_its_routes": "Co(CO)4(g) → Co(s) + 4 CO(g)", "steps": [{"step": "Co(CO)4(g) → Co(CO)4*", "values": "as above"}, {"step": "Co(CO)4* → Co(CO)3* + CO*", "values": "as above"}, {"step": "Co(CO)3* → Co(CO)2* + CO*", "values": "as above"}, {"step": "Co(CO)2* → Co(CO)* + CO*", "values": "as above"}, {"step": "Co(CO)* → Co* + CO*", "values": "as above"}, {"step": "CO* → CO(g)", "times": "4", "values": "as above"}, {"step": "Co* → Co(s)", "values": "as above"}]}, "by_thermodynamics": {"about": "Each reactant's most favourable overall reaction by itself or with the film, whatever its rate, among the calculated solids and this network's gases, by rev-vdW-DF2's free energy at 300 °C.", "Co2(CO)8": {"reaction": "7 CoSi2(s) + Co(CO)4(g) → 8 CoSi(s) + 2 SiO2(s) + 4 SiC(s)", "electronic energy, and free energy at 200, 300 and 400 °C with each gas at 1 bar, in eV": {"rev-vdW-DF2": [-14.39, -12.35, -11.95, -11.54], "r²SCAN+rVV10": [-15.42, -13.38, -12.98, -12.57], "optB88-vdW": [-14.68, -12.64, -12.24, -11.83], "RPBE": [-11.24, -9.2, -8.8, -8.38]}, "agreement": "The functionals agree on the sign at 300 °C, where they differ by up to 4.18 eV, or 36% of its mean size."}, "SiH2I2": {"reaction": "SiH2I2(g) → 1/2 Si(s) + 1/2 SiI4(g) + H2(g)", "electronic energy, and free energy at 200, 300 and 400 °C with each gas at 1 bar, in eV": {"rev-vdW-DF2": [-0.11, -0.29, -0.32, -0.35], "r²SCAN+rVV10": [-0.06, -0.24, -0.27, -0.3], "optB88-vdW": [-0.1, -0.27, -0.3, -0.34], "RPBE": [0.06, -0.11, -0.14, -0.17]}, "agreement": "The functionals agree on the sign at 300 °C, where they differ by up to 0.18 eV, or 70% of its mean size."}}, "decomposition_in_the_gas": {"method": "Single points in Gaussian bases in our DFT code, on PBE0-D3(BJ) structures, for the single steps that a search with the learned potential OrbMol-v2 found likeliest. Saddles have transition-state theory's rates, and bonds that break without one a ceiling, from rejoining at every collision. The rates are for 10 Pa of the vapour in 100 Pa of N2, and are forward ones alone, so less is lost where the products rejoin. Surfaces, chains and routes of several steps aren't counted, and can be far faster. Against 5 measured rates of silanes' and aluminium alkyls' eliminations at high pressure, the rates were off by a mean factor of 18.1 in ωB97M-V, 19.8 in PBE0-D3(BJ) and 86.0 in r²SCAN-D4. As free-energy barriers, in ωB97M-V, 8 differences between them of over 0.2 eV (0.68 on average) were 29% off, and 100% had the right sign. So ωB97M-V missed our pass mark (tenfold, with differences under 50% off and 85% right in sign). No transition metal's rate was checked, nor the slowing at low pressure. These rates aren't in the simulation.", "Co2(CO)8": {"fastest_at_400_°C": "Co(CO)4 → Co(CO)3 + CO", "doubts": ["Some of these results are doubtful; see the notes after them."], "log10 of a ceiling on the calculated channels' forward rate per second at 200, 300 and 400 °C": {"ωB97M-V": [3.9, 5.0, 5.7], "PBE0-D3(BJ)": [2.6, 4.2, 5.1], "r²SCAN-D4": [4.0, 2.8, 4.0], "ωB97M(2)": [-4.2, -0.1, 2.8], "CCSD(T)": [4.8, 3.4, 4.5]}, "note": "The rate also counts the bridged molecule's own channels, which fade as it splits, so it can fall with temperature.", "notes_on_the_results": {"doubts": ["ωB97M-V's energy of Co(CO)4 → Co(CO)3 + CO is 36 kJ/mol below CCSD(T)'s 147 (both electronic), so the main value is unsure.", "The energy of Co(CO)4 → Co(CO)3 + CO by ωB97M(2) lies 40 kJ/mol outside the other functionals' 111 to 160 (all electronic). Either side may be wrong."]}}, "SiH2I2": {"fastest_at_400_°C": "SiH2I2 → SiHI + HI", "log10 of the calculated channels' forward rate per second at 200, 300 and 400 °C": {"ωB97M-V": [-13.2, -8.7, -5.7], "PBE0-D3(BJ)": [-14.2, -9.5, -6.2], "r²SCAN-D4": [-14.1, -9.3, -6.1], "ωB97M(2)": [-13.8, -9.3, -6.1], "CCSD(T)": [-13.5, -9.0, -5.8]}}}}, "simulated_growth": {"about": "Simulated every 25 °C. Growth is the metal's atoms a nm² in the last cycle, and counts from 0.15. It's unlimited, as in chemical vapour deposition, if it's over 30 or if a dose of the precursor by itself still deposits over a quarter as much after 200 to 1,900 s of it, on the shared steps, which lack any traps or routes that this cycle's add. That deposit may then still be changing, by tenfold or more. What one reactant deposits otherwise is named at about that share, and etching is a net loss of the metal. Such rates assume an endless supply of gas. Self-limited growth needn't be saturated, since the cycle may clear the residues that stop a reactant by itself. A window is where growth is self-limited, the metal's share of the deposit is within 9 at.% of the film's, the precursor doesn't go on depositing with its residues, and no foreign solid is named. One is named only if it's favoured at the end of every dose (in unlimited growth, of the precursor's), among the elements and the incomplete set of compounds, nearly all binary, that were calculated. The face also has to hold over one atom a nm² of each of its foreign elements, even if only in whole ligands, so a solid may be favoured within a window too. Of several, the one that gains most for each of its atoms is named, though another may be more stable. Where the cycles swing, and no solid passes that test in all of them, one that passes it in over half of them is named. All four functionals put every checked deposition from a halide, a carbonyl or RuO4 too far uphill, by about half of its enthalpy's mean size, so a lack of growth, or etching, may be false even where they agree.", "doubt": "Any metal from the precursor by itself grows at this compound face's rates, though it would soon cover the face, so such growth may be false. The precursor's carbon has no sink in the model's main runs, so any that stays shuts the face, and limits the growth by assumption. A lack of deposition by the precursor alone, or a window's upper end, is therefore no sign that it's stable. In the other limit, if its carbon can also become graphite with no barrier, which may be too easy, the precursor alone first goes on depositing at 225 °C in rev-vdW-DF2. Only bare C atoms and chains become graphite, so any other fragments can jam the face, and delay that by over 100 K. Growth counts as self-limited at 425 to 450 °C in RPBE, though it's unlimited at a lower temperature. Only thresholds tell the two apart, so it may still rise in step with the dose. In rev-vdW-DF2 at 75 to 100 °C a dose converts or removes nearly all of the main solid in the one layer within reach, so with a deeper reach it might go on. Whether rev-vdW-DF2 has a window rests on which adsorbates are assumed to crowd each other.", "rev-vdW-DF2": {"outcomes": {"50 °C": "self-limited growth, with solid SiO2 favoured", "75 to 100 °C": "self-limited growth, with solid C favoured; a dose converts or removes nearly all of the main solid within reach, so the amounts may depend on that assumed depth", "125 to 200 °C": "no growth of CoSi2, with solid C favoured", "225 to 650 °C": "unlimited growth, off the film's composition, with solid C favoured"}, "°C": [100, 150, 200, 250, 300, 350, 400], "Co in a cycle": [16, 0.025, 0.13, 1.2, 5.4, 19, 58], "Si in a cycle": [31, 0, 0, 0, 0.0054, 0.041, 0.25], "Co from the precursor alone, with no sink for its carbon": [0, 0.03, 0.13, 1.2, 5.4, 19, 58], "Co from the precursor alone, if its residues can form solids, and its carbon graphite, with no barrier": [0, 0.03, 0.13, 1.2, 5.4, 19, 58], "earlier_cycles_that_did_grow_where_the_last_doesn't,_if_ten_or_more": {"200 °C": 19}, "C left in broken ligands by its first dose": [0, 0, 0, 0, 0, 0, 0]}, "r²SCAN+rVV10": {"outcomes": {"50 °C": "self-limited growth, with solid SiO2 favoured", "75 °C": "self-limited growth, with solid SiO2 favoured; a dose converts or removes nearly all of the main solid within reach, so the amounts may depend on that assumed depth", "100 °C": "self-limited growth; a dose converts or removes nearly all of the main solid within reach, so the amounts may depend on that assumed depth", "125 °C": "self-limited growth, with solid SiC favoured; a dose converts or removes nearly all of the main solid within reach, so the amounts may depend on that assumed depth", "150 °C": "no growth of CoSi2, with solid C favoured", "175 to 650 °C": "unlimited growth, off the film's composition, with solid C favoured"}, "°C": [100, 150, 200, 250, 300, 350, 400], "Co in a cycle": [12, 0.12, 0.82, 2.6, 7.8, 24, 70], "Si in a cycle": [22, 0, 0, 0.029, 0.22, 1.3, 6.2], "Co from the precursor alone, with no sink for its carbon": [0.0096, 0.12, 0.82, 2.6, 7.8, 24, 71], "Co from the precursor alone, if its residues can form solids, and its carbon graphite, with no barrier": [0.0096, 0.12, 0.82, 2.6, 7.8, 24, 71], "C left in broken ligands by its first dose": [0, 0, 0, 0, 0, 0, 0]}, "optB88-vdW": {"outcomes": {"50 °C": "self-limited growth, with solid SiO2 favoured", "75 °C": "self-limited growth, with solid SiC favoured; a dose converts or removes nearly all of the main solid within reach, so the amounts may depend on that assumed depth", "100 °C": "self-limited growth, with solid C favoured; a dose converts or removes nearly all of the main solid within reach, so the amounts may depend on that assumed depth", "125 to 150 °C": "no growth of CoSi2, with solid C favoured", "175 to 650 °C": "unlimited growth, off the film's composition, with solid C favoured"}, "°C": [100, 150, 200, 250, 300, 350, 400], "Co in a cycle": [23, 0.046, 0.67, 5.1, 21, 75, 240], "Si in a cycle": [47, 0, 0, 0.0068, 0.058, 0.39, 2.0], "Co from the precursor alone, with no sink for its carbon": [0.0088, 0.044, 0.67, 5.1, 21, 75, 240], "Co from the precursor alone, if its residues can form solids, and its carbon graphite, with no barrier": [0.0088, 0.044, 0.67, 5.1, 21, 75, 240], "earlier_cycles_that_did_grow_where_the_last_doesn't,_if_ten_or_more": {"150 °C": 33}, "C left in broken ligands by its first dose": [0, 0, 0, 0, 0, 0, 0]}, "RPBE": {"outcomes": {"50 to 125 °C": "no growth of CoSi2", "150 to 275 °C": "no growth of CoSi2, with solid C favoured", "300 to 325 °C": "no growth of CoSi2", "350 to 375 °C": "unlimited growth, off the film's composition, with solid C favoured", "400 °C": "unlimited growth, off the film's composition", "425 to 450 °C": "self-limited growth, off the film's composition", "475 to 550 °C": "unlimited growth, off the film's composition", "575 to 625 °C": "unlimited growth; a dose converts or removes nearly all of the main solid within reach, so the amounts may depend on that assumed depth", "650 °C": "unlimited growth"}, "°C": [100, 150, 200, 250, 300, 350, 400], "Co in a cycle": [0.029, 0.019, 0.025, 0.033, 0.046, 0.21, 0.93], "Si in a cycle": [0.029, 0, 0, 0, 0, 0, 0], "Co from the precursor alone, with no sink for its carbon": [0.015, 0.019, 0.024, 0.03, 0.042, 0.12, 0.61], "Co from the precursor alone, if its residues can form solids, and its carbon graphite, with no barrier": [0.015, 0.019, 0.024, 0.03, 0.042, 0.12, 0.61], "still_changing_in_the_last_cycle": "75, 125 and 300 °C", "earlier_cycles_that_did_grow_where_the_last_doesn't,_if_ten_or_more": {"100 °C": 14, "125 °C": 16, "150 °C": 15, "325 °C": 29}, "C left in broken ligands by its first dose": [0, 0, 0, 0, 0, 0, 0], "at_325_°C_where_the_cycles_give_no_growth": {"left_on_each_nm2": {"Co(CO)*": 5.5, "Co*": 5.0, "CoI*": 4.8}, "most_limiting_step": "CO* → CO(g), in the dose and purge of Co2(CO)8. Its barrier on the bare face is 1.39 eV. Made ten times faster both ways, it raises the growth a few cycles later from 0.079 to 0.29, the most of 11 tried that pile up no residue. Over the last 20 of 200 more cycles the mean growth is 0.29 with that haste, and 0.078 without."}}, "rev-vdW-DF2, if every adsorbate crowds every other": {"50 to 100 °C": "no growth of CoSi2", "125 to 175 °C": "self-limited growth; a dose converts or removes nearly all of the main solid within reach, so the amounts may depend on that assumed depth", "200 to 225 °C": "no growth of CoSi2", "250 to 450 °C": "unlimited growth, off the film's composition", "475 to 650 °C": "self-limited growth; a dose converts or removes nearly all of the main solid within reach, so the amounts may depend on that assumed depth"}, "rev-vdW-DF2, if a metal atom can join or leave the film with one halogen, as at a kink": {"50 °C": "self-limited growth, with solid SiO2 favoured", "75 to 100 °C": "self-limited growth, with solid C favoured; a dose converts or removes nearly all of the main solid within reach, so the amounts may depend on that assumed depth", "125 to 200 °C": "no growth of CoSi2, with solid C favoured", "225 to 650 °C": "unlimited growth, off the film's composition, with solid C favoured"}}, "one_simulated_cycle": {"about": "Cycle 21 of rev-vdW-DF2's simulation at 75 °C, on each nm². Only the largest amounts are given.", "doses": [{"dose": "Co2(CO)8", "gases_given_off_less_taken_up": {"CO(g)": 48, "Co(CO)4(g)": -12}, "left_after_its_purge": {"Co(CO)*": 5.4, "I*": 4.2, "Co*": 3.8, "SiI*": 1.9, "CoI*": 0.62, "CO*": 0.2}, "change_in_solids": {"CoSi(s)": 13, "CoSi2(s)": -4.9}}, {"dose": "SiH2I2", "gases_given_off_less_taken_up": {"SiH2I2(g)": -71, "H2(g)": 47, "SiHI3(g)": 47, "I2(g)": 0.28, "CO(g)": 0.25, "SiI2(g)": 0.0092}, "left_after_its_purge": {"SiI*": 5.5, "Co*": 3.2, "Co(CO)*": 3.1, "CO*": 2.2, "I*": 1.2}, "change_in_solids": {"CoSi2(s)": 17, "CoSi(s)": -13}}]}, "simulated_window_up_to_400_°C": {"rev-vdW-DF2": "none", "r²SCAN+rVV10": "100 °C", "optB88-vdW": "none", "RPBE": "none", "agreement": "The functionals disagree on whether there is one.", "rev-vdW-DF2, if every adsorbate crowds every other": "125 to 175 °C", "rev-vdW-DF2, if a metal atom can join or leave the film with one halogen, as at a kink": "none", "what the precursor's own deposition leaves of each window if its carbon can also become graphite with no barrier": {"r²SCAN+rVV10": "100 °C"}, "self-limited growth, without the window's other conditions": {"rev-vdW-DF2": "50 to 100 °C", "r²SCAN+rVV10": "50 to 125 °C", "optB88-vdW": "50 to 100 °C", "RPBE": "none"}}}